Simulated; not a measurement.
{"molecule": "ZrCl4(NCMe)", "what": "How (acetonitrile)tetrachlorozirconium ionises, takes up an electron and breaks into ions, in the gas", "formula": "C2H3Cl4NZr", "ligands": {"NCMe": "acetonitrile"}, "about": "Each species is calculated as one molecule in vacuum, in its lowest form found. Molecules are chosen to fill series, and some have never been made.", "series": ["The ions of MCl4(NCMe), in the gas", "The ions of Zr(NCMe)X4, in the gas", "The ions of ZrCl4L (L neutral), in the gas", "Ions by the loss of Cl from MCl4(NCMe), in the gas", "Ions by the loss of X from Zr(NCMe)X4, in the gas", "Ions by the loss of Cl from ZrCl4L (L neutral), in the gas", "Ions by the loss of NCMe from MCl4(NCMe), in the gas", "Ions by the loss of NCMe from Zr(NCMe)X4, in the gas", "Ions by the loss of L from ZrCl4L (L neutral), in the gas"], "method": {"program": "PySCF 2.15.1, with density fitting. Our own code converges most of its orbitals, by direct minimisation, moves the atoms, and does some of its sums in a faster order.", "structures": "Relaxed in ωB97X-D3(BJ) and def2-TZVP (def2-SVP on C and H past 12 atoms), with core potentials beyond Kr, and with diffuse s and p functions for an anion. Differences of its forces gave the harmonic vibrations. Hirshfeld's charges and spins rest on spherical, spin-restricted Hartree–Fock atoms in their ground configurations, with fractional fillings.", "search": "A neutral's shapes, conformers and spins were searched with the learned potential OrbMol-v2, and then with DFT. Each ion was relaxed in its likely spins, first in def2-SVP, from the neutral's structure, from forms that the potential proposed and, with up to 8 atoms, from stretched and bent ones. It's the lowest form that any start reached, even if its bonds changed. Other isomers weren't searched for, and may lie lower. Anions were also given a start with an acetonitrile bound side-on. For ZrCl3(NCMe) the neutral was also given a start with its acetonitrile side-on, and the ions started from an earlier search's forms too. For ZrCl4(NCMe)⁻ and ZrCl3(NCMe), a low form with other bonds that the search had passed over was then tried in ωB97M-V. DFT then also relaxed ZrCl3(NCMe)⁻ from the potential's forms with an acetonitrile split into CH3 and CN on the metal. No neutral had such a start, so an affinity to one of those forms includes the energy of its change of bonds. Whatever its spin, such a further form is given only if, with the shared terms, it's over 0.05 eV below the first in ωB97M-V, and below it in another functional too.", "energies": "Differences of single points on those structures, with all electrons and scalar relativity (X2C), in x2c-TZVPPall with diffuse s, p and d functions (on H, x2c-TZVPall with a diffuse s). Each electronic state is the lowest found in ωB97X-D3(BJ), and the other methods start from it. Open shells are unrestricted, and so is a singlet where that was found to lower it. The main method is ωB97M-V, whose VV10 term is added after convergence, and B2GP-PLYP is a double hybrid. Each species has the spin that is lowest in ωB97M-V, unless all three other functionals put another lower. PBE0, and r²SCAN more so, tend to spread a hole or an extra electron too widely, which makes such ions too stable. An anion counts only if it holds its electron, in ωB97M-V and at its own structure, since the energy of one that doesn't depends on the basis.", "CCSD(T)": "On BHandHLYP's determinant of the same state, in x2c-QZVPPall with diffuse s to f functions (on H, x2c-TZVPPall with diffuse s and p). The empty orbitals are cut to the natural ones with fillings over about 10⁻⁴, and MP2 adds the rest. The valence is correlated, with the outer core of groups 1 to 12 and the filled d shell of groups 13 and 14. It isn't extrapolated to a complete basis.", "shared_terms": "Every method's value includes the same spin–orbit shift, from two-component X2C with Boettger's screening, in a split-valence basis, with 30% exact and 70% non-collinear Slater exchange, whose spin part is scaled where a transition metal's spin would otherwise change. In tests that scaling itself lowered a state by up to 0.14 eV (2% of an ionisation energy), and which states had it isn't recorded. The shift can also miss much of a degenerate level's lowering, which matters most in small radicals of heavy metals. Adiabatic values and thresholds are for 0 K, with the same unscaled zero-point energies. Vertical ones have none. An affinity is positive where the anion lies below the neutral.", "neutrals_whose_search_was_refined_in_PBE0-D3(BJ)_in_dft": ["ZrCl4(NCMe)", "ZrCl4", "MeCN"]}, "checks_against_measurements": ["On 24 measured vertical ionisation energies of transition metals' compounds (d⁰ and d¹⁰ halides and oxides, metallocenes and two carbonyls), ωB97M-V is off by a mean of 0.22 eV (2.3%), which passes the limit of 5% that was set beforehand, as do its trends. It had no case like this one, so this counts as unchecked.", "On 23 measured adiabatic ionisation energies of transition metals' compounds (small oxides, carbonyls, Cp compounds and three monofluorides), ωB97M-V is off by a mean of 0.22 eV (2.9%), which passes the limit of 5% that was set beforehand, as do its trends. It had no case like this one, so this counts as unchecked.", "On 36 measured adiabatic electron affinities of transition metals' compounds (mostly oxides and carbonyls, with only two halides), ωB97M-V is off by a mean of 0.20 eV (9.8%), which passes the limit of 12% that was set beforehand, as do its trends. It had no case like this one, so this counts as unchecked.", "On 14 measured vertical detachment energies (two thirds of them of metal halides' closed-shell anions), ωB97M-V is off by a mean of 0.13 eV (2.7%), but that is too few to judge. It gave no value for 1 more. Its mean signed error is -2.0%, and its largest is 0.22 eV. Its differences between related molecules are 17% off, and 5 of the 5 that are clearly not zero have the right sign. The other methods' mean errors are PBE0-D3(BJ) 11.1% on 14, r²SCAN-D4 15.0% on 14, B2GP-PLYP-D3(BJ) 5.4% on 14, CCSD(T) 1.2% on 14.", "On 16 measured thresholds of dissociative ionisation (of halomethanes, three hydrides and three carbonyls), ωB97M-V is off by a mean of 0.25 eV (2.1%), which passes the limit of 3% that was set beforehand, as do its trends. It had no case like this one, so this counts as unchecked.", "Vertical affinities and the other thresholds have no check of their own."], "check_of_the_search": "120 of these molecules, of up to 25 atoms, were drawn at random and calculated again from other starts, with twice the search. Of 63 main-group ones, 59 kept their ionisation energies and adiabatic affinity within 0.05 eV (about 0.5% of an ionisation energy), and in 1 a value changed by over 0.2 eV or only one search found the ion. Of 57 with a transition metal, 54 kept their ionisation energies and adiabatic affinity within 0.05 eV (about 0.5% of an ionisation energy), and in none a value changed by over 0.2 eV or only one search found the ion.", "check_in_a_second_code": "Psi4 1.11 repeated ωB97M-V's single points for 56 small molecules drawn at random, from its own first guess and with no search for the electronic state. Of 99 adiabatic ionisation energies and affinities, 88 agree within 0.02 eV (about 0.2% of an ionisation energy, or 1% of an affinity), and 9 differ by over 0.1 eV. In 8 of those Psi4's total energies are the higher, as they would be if it stopped in a higher state. The median difference is 0.3 meV. ", "doubts": ["Some of these results are doubtful; see the notes after them."], "ionisation": {"vertical_ionisation_energy": {"eV": {"ωB97M-V": 10.78, "PBE0-D3(BJ)": 10.33, "r²SCAN-D4": 10.03, "B2GP-PLYP-D3(BJ)": 10.74, "CCSD(T)": 10.85}, "agreement": "They agree on its sign, and span 0.82 eV (8% of ωB97M-V's).", "of_which_eV": {"spin–orbit": -0.02}}, "adiabatic_ionisation_energy": {"eV": {"ωB97M-V": 9.65, "PBE0-D3(BJ)": 9.44, "r²SCAN-D4": 9.4, "B2GP-PLYP-D3(BJ)": 9.63, "CCSD(T)": 9.76}, "agreement": "They agree on its sign, and span 0.36 eV (4% of ωB97M-V's).", "of_which_eV": {"zero-point": 0.0, "spin–orbit": 0.0}}, "the_ion's_relaxation_from_the_neutral's_structure_in_ωB97M-V_eV": -1.15, "the_orbital_that_is_emptied_in_ωB97M-V": {"percent_on": {"Cl 3p": 99}, "rms_radius_Å": 2.2, "without_that_electron_it_is_a": "doublet"}}, "attachment": {"vertical_electron_affinity": {"eV": {"ωB97M-V": 0.73, "PBE0-D3(BJ)": 0.77, "r²SCAN-D4": 0.72, "B2GP-PLYP-D3(BJ)": 0.58, "CCSD(T)": 0.62}, "agreement": "They agree on its sign, and span 0.19 eV (26% of ωB97M-V's).", "of_which_eV": {"spin–orbit": 0.01}}, "adiabatic_electron_affinity": {"the_ion_is": "rearranged", "eV": {"ωB97M-V": 1.42, "PBE0-D3(BJ)": 1.51, "r²SCAN-D4": 1.54, "B2GP-PLYP-D3(BJ)": 1.34, "CCSD(T)": 1.36}, "agreement": "They agree on its sign, and span 0.20 eV (14% of ωB97M-V's).", "of_which_eV": {"zero-point": 0.03, "spin–orbit": 0.0}}, "anion's_vertical_detachment_energy": {"the_ion_is": "rearranged", "eV": {"ωB97M-V": 3.39, "PBE0-D3(BJ)": 3.42, "r²SCAN-D4": 3.33, "B2GP-PLYP-D3(BJ)": 3.27, "CCSD(T)": 3.27}, "agreement": "They agree on its sign, and span 0.15 eV (4% of ωB97M-V's).", "of_which_eV": {"spin–orbit": 0.0}}, "the_ion's_relaxation_from_the_neutral's_structure_in_ωB97M-V_eV": -0.67, "the_extra_electron's_orbital_in_the_relaxed_anion_in_ωB97M-V": {"percent_on": {"Zr 4d": 29, "N 2p": 28, "C 2p": 17, "Cl 3p": 13, "beyond the free atoms' filled and partly filled shells": 7}, "rms_radius_Å": 2.0, "without_that_electron_it_is_a": "singlet"}, "notes": ["ZrCl4(NCMe)⁻ has 1 new Zr–C contact at a bonding distance (2.32 Å).", "A spectrum is unlikely to show the adiabatic value, since that form is so unlike the neutral, and a barrier may lie between them.", "In the search's def2-SVP, the lowest form with the neutral's bonds is a doublet 0.3 eV higher, which may not be a minimum."]}, "breaking": {"a_threshold_is": "The least energy that an electron has to bring, for two parts at rest in their lowest forms. An ion can appear later than that, since no barrier or rate of breaking is calculated, and attachment happens only at the molecule's resonances, which aren't calculated either. A negative threshold means that the step gives out energy. To break a bond into neutrals or an ion pair, an electron usually has to excite the molecule first, which can take several eV more than the energy given. Only the breaks that are listed were calculated, and another, such as one within a ligand or the loss of H2 or HX, may need less.", "breaks": [{"parts": [{"species": "ZrCl3(NCMe)", "name": "(acetonitrile)trichlorozirconium", "spins": {"ZrCl3(NCMe)": "doublet", "ZrCl3(NCMe)⁺": "singlet", "ZrCl3(NCMe)⁻": "singlet"}, "in_ωB97M-V_eV": {"adiabatic ionisation energy": 6.04, "adiabatic electron affinity, to ZrCl3(NCMe)⁻ (rearranged)": 3.08}, "notes": ["ZrCl3(NCMe) has 1 further Zr–C contact at a bonding distance (2.30 Å).", "ZrCl3(NCMe)⁻ has 1 stretched or broken C–C bond (3.78 Å) and 1 new Zr–C contact at a bonding distance (2.22 Å).", "In ωB97M-V a singlet form of ZrCl3(NCMe)⁻ with no acetonitrile split lies 0.29 eV higher at 0 K, and gives an affinity of 2.79 eV."]}, {"species": "Cl", "name": "chlorine atom", "spins": {"Cl": "doublet", "Cl⁺": "triplet", "Cl⁻": "singlet"}, "in_ωB97M-V_eV": {"adiabatic ionisation energy": 12.99, "adiabatic electron affinity": 3.59}}], "thresholds": [{"bond dissociation energy at 0 K": "ZrCl4(NCMe) → ZrCl3(NCMe) + Cl", "eV": {"ωB97M-V": 4.51, "PBE0-D3(BJ)": 4.31, "r²SCAN-D4": 4.33, "B2GP-PLYP-D3(BJ)": 4.56, "CCSD(T)": 4.56}, "agreement": "They agree on its sign, and span 0.25 eV (6% of ωB97M-V's).", "of_which_eV": {"zero-point": -0.06, "spin–orbit": -0.04}}, {"dissociative ionisation": "e⁻ + ZrCl4(NCMe) → ZrCl3(NCMe)⁺ + Cl + 2 e⁻", "eV": {"ωB97M-V": 10.56, "PBE0-D3(BJ)": 10.47, "r²SCAN-D4": 10.52, "B2GP-PLYP-D3(BJ)": 10.56, "CCSD(T)": 10.59}, "agreement": "They agree on its sign, and span 0.12 eV (1% of ωB97M-V's).", "of_which_eV": {"zero-point": -0.03, "spin–orbit": -0.04}, "dissociation_energy_of_ZrCl4(NCMe)⁺_into_these_in_ωB97M-V_eV": 0.91}, {"dissociative ionisation": "e⁻ + ZrCl4(NCMe) → ZrCl3(NCMe) + Cl⁺ + 2 e⁻", "eV": {"ωB97M-V": 17.5, "PBE0-D3(BJ)": 17.28, "r²SCAN-D4": 17.36, "B2GP-PLYP-D3(BJ)": 17.45, "CCSD(T)": 17.46}, "agreement": "They agree on its sign, and span 0.22 eV (1% of ωB97M-V's).", "of_which_eV": {"zero-point": -0.06, "spin–orbit": -0.01}, "dissociation_energy_of_ZrCl4(NCMe)⁺_into_these_in_ωB97M-V_eV": 7.85}, {"dissociative attachment": "e⁻ + ZrCl4(NCMe) → ZrCl3(NCMe)⁻ (rearranged) + Cl", "eV": {"ωB97M-V": 1.43, "PBE0-D3(BJ)": 1.67, "r²SCAN-D4": 1.66, "B2GP-PLYP-D3(BJ)": 1.57, "CCSD(T)": 1.45}, "agreement": "They agree on its sign, and span 0.24 eV (17% of ωB97M-V's).", "of_which_eV": {"zero-point": -0.19, "spin–orbit": -0.04}, "dissociation_energy_of_ZrCl4(NCMe)⁻_into_these_in_ωB97M-V_eV": 2.85}, {"dissociative attachment": "e⁻ + ZrCl4(NCMe) → ZrCl3(NCMe) + Cl⁻", "eV": {"ωB97M-V": 0.93, "PBE0-D3(BJ)": 0.79, "r²SCAN-D4": 0.76, "B2GP-PLYP-D3(BJ)": 1.05, "CCSD(T)": 1.03}, "agreement": "They agree on its sign, and span 0.29 eV (31% of ωB97M-V's).", "of_which_eV": {"zero-point": -0.06, "spin–orbit": 0.0}, "dissociation_energy_of_ZrCl4(NCMe)⁻_into_these_in_ωB97M-V_eV": 2.35}, {"ion pair": "e⁻ + ZrCl4(NCMe) → ZrCl3(NCMe)⁺ + Cl⁻ + e⁻", "eV": {"ωB97M-V": 6.97, "PBE0-D3(BJ)": 6.95, "r²SCAN-D4": 6.95, "B2GP-PLYP-D3(BJ)": 7.05, "CCSD(T)": 7.07}, "agreement": "They agree on its sign, and span 0.12 eV (2% of ωB97M-V's).", "of_which_eV": {"zero-point": -0.03, "spin–orbit": 0.0}}]}, {"parts": [{"species": "ZrCl4", "name": "zirconium tetrachloride", "spins": {"ZrCl4": "singlet", "ZrCl4⁺": "doublet", "ZrCl4⁻": "doublet"}, "in_ωB97M-V_eV": {"adiabatic ionisation energy": 11.3, "adiabatic electron affinity": 1.69}}, {"species": "MeCN", "name": "acetonitrile", "spins": {"MeCN": "singlet", "MeCN⁺": "doublet"}, "in_ωB97M-V_eV": {"adiabatic ionisation energy": 11.86}, "notes": ["No form of MeCN⁻ was found that holds its electron and lies less than 1 eV above MeCN, in ωB97X-D3(BJ) and without zero-point energy."]}], "thresholds": [{"bond dissociation energy at 0 K": "ZrCl4(NCMe) → ZrCl4 + MeCN", "eV": {"ωB97M-V": 0.72, "PBE0-D3(BJ)": 0.71, "r²SCAN-D4": 0.71, "B2GP-PLYP-D3(BJ)": 0.78, "CCSD(T)": 0.73}, "agreement": "They agree on its sign, and span 0.07 eV (10% of ωB97M-V's).", "of_which_eV": {"zero-point": -0.04, "spin–orbit": 0.0}}, {"dissociative ionisation": "e⁻ + ZrCl4(NCMe) → ZrCl4⁺ + MeCN + 2 e⁻", "eV": {"ωB97M-V": 12.02, "PBE0-D3(BJ)": 11.82, "r²SCAN-D4": 11.78, "B2GP-PLYP-D3(BJ)": 12.07, "CCSD(T)": 12.12}, "agreement": "They agree on its sign, and span 0.34 eV (3% of ωB97M-V's).", "of_which_eV": {"zero-point": -0.05, "spin–orbit": 0.0}, "dissociation_energy_of_ZrCl4(NCMe)⁺_into_these_in_ωB97M-V_eV": 2.37}, {"dissociative ionisation": "e⁻ + ZrCl4(NCMe) → ZrCl4 + MeCN⁺ + 2 e⁻", "eV": {"ωB97M-V": 12.59, "PBE0-D3(BJ)": 12.49, "r²SCAN-D4": 12.38, "B2GP-PLYP-D3(BJ)": 12.84, "CCSD(T)": 12.87}, "agreement": "They agree on its sign, and span 0.49 eV (4% of ωB97M-V's).", "of_which_eV": {"zero-point": -0.18, "spin–orbit": 0.0}, "dissociation_energy_of_ZrCl4(NCMe)⁺_into_these_in_ωB97M-V_eV": 2.94}, {"dissociative attachment": "e⁻ + ZrCl4(NCMe) → ZrCl4⁻ + MeCN", "eV": {"ωB97M-V": -0.97, "PBE0-D3(BJ)": -0.87, "r²SCAN-D4": -0.81, "B2GP-PLYP-D3(BJ)": -0.75, "CCSD(T)": -0.85}, "agreement": "They agree on its sign, and span 0.22 eV (23% of ωB97M-V's).", "of_which_eV": {"zero-point": -0.07, "spin–orbit": 0.0}, "dissociation_energy_of_ZrCl4(NCMe)⁻_into_these_in_ωB97M-V_eV": 0.45}, {"ion pair": "e⁻ + ZrCl4(NCMe) → ZrCl4⁻ + MeCN⁺ + e⁻", "eV": {"ωB97M-V": 10.9, "PBE0-D3(BJ)": 10.91, "r²SCAN-D4": 10.87, "B2GP-PLYP-D3(BJ)": 11.31, "CCSD(T)": 11.29}, "agreement": "They agree on its sign, and span 0.44 eV (4% of ωB97M-V's).", "of_which_eV": {"zero-point": -0.21, "spin–orbit": 0.0}}]}], "notes": ["In ωB97M-V the lowest dissociative ionisation here is e⁻ + ZrCl4(NCMe) → ZrCl3(NCMe)⁺ + Cl + 2 e⁻, at 10.56 eV. It's the lowest in the other methods too.", "In ωB97M-V the lowest dissociative attachment here is e⁻ + ZrCl4(NCMe) → ZrCl4⁻ + MeCN, at -0.97 eV. It's the lowest in the other methods too."]}, "structures": [{"species": "ZrCl4(NCMe)", "spin": "singlet", "in_ωB97X-D3(BJ)": {"parts": [{"part": "Zr", "count": 1, "Hirshfeld_charge_e": 0.57}, {"part": "Cl", "count": 3, "distances_Å": {"Zr–Cl": 2.346}, "Hirshfeld_charge_e": -0.2}, {"part": "Cl", "count": 1, "distances_Å": {"Zr–Cl": 2.335}, "Hirshfeld_charge_e": -0.2}, {"part": "NCMe", "count": 1, "distances_Å": {"Zr–N": 2.401}, "Hirshfeld_charge_e": 0.24}], "angles_degrees": {"Cl–Zr–Cl": [98, 99, 118], "Cl–Zr–N": [81, 82, 180]}, "zero_point_energy_eV": 1.427, "atoms_Å": "Zr 0.000 0.000 0.000; Cl 0.156 1.483 1.811; Cl -0.666 1.529 -1.634; Cl -1.854 -1.433 -0.088; Cl 1.993 -0.730 -0.998; C 1.466 -3.210 3.539; C 1.030 -2.287 2.503; N 0.689 -1.560 1.690; H 2.371 -3.722 3.209; H 0.680 -3.942 3.726; H 1.674 -2.654 4.454"}}, {"species": "ZrCl4(NCMe)⁺", "spin": "doublet", "⟨S²⟩_in_ωB97M-V": 0.76, "starts_relaxed": {"by the learned potential": 25, "by DFT": 2}, "in_ωB97X-D3(BJ)": {"parts": [{"part": "Zr", "count": 1, "Hirshfeld_charge_e": 0.68, "Hirshfeld_spin": 0.01}, {"part": "Cl", "count": 1, "distances_Å": {"Zr–Cl": 2.469}, "Hirshfeld_charge_e": 0.04, "Hirshfeld_spin": 0.49}, {"part": "Cl", "count": 1, "distances_Å": {"Zr–Cl": 2.448}, "Hirshfeld_charge_e": 0.07, "Hirshfeld_spin": 0.5}, {"part": "Cl", "count": 2, "distances_Å": {"Zr–Cl": 2.278}, "Hirshfeld_charge_e": -0.08, "Hirshfeld_spin": 0.0}, {"part": "NCMe", "count": 1, "distances_Å": {"Zr–N": 2.247}, "Hirshfeld_charge_e": 0.38, "Hirshfeld_spin": 0.0}], "angles_degrees": {"Cl–Zr–Cl": [63, 102, 103, 113, 123, 124], "Cl–Zr–N": [83, 96, 146]}, "zero_point_energy_eV": 1.424, "atoms_Å": "Zr 0.000 0.000 0.000; Cl -0.059 1.787 1.703; Cl -0.693 2.226 -0.744; Cl -1.796 -1.286 -0.559; Cl 1.824 -0.425 -1.296; C 1.397 -2.796 3.696; C 0.979 -1.935 2.608; N 0.648 -1.254 1.748; H 2.072 -3.560 3.306; H 0.515 -3.268 4.135; H 1.911 -2.195 4.449"}}, {"species": "ZrCl4(NCMe)⁻", "spin": "doublet", "⟨S²⟩_in_ωB97M-V": 0.75, "starts_relaxed": {"by the learned potential": 25, "by DFT": 4}, "in_ωB97X-D3(BJ)": {"parts": [{"part": "Zr", "count": 1, "Hirshfeld_charge_e": 0.47, "Hirshfeld_spin": 0.33}, {"part": "Cl", "count": 2, "distances_Å": {"Zr–Cl": 2.436}, "Hirshfeld_charge_e": -0.29, "Hirshfeld_spin": 0.02}, {"part": "Cl", "count": 1, "distances_Å": {"Zr–Cl": 2.441}, "Hirshfeld_charge_e": -0.34, "Hirshfeld_spin": 0.01}, {"part": "Cl", "count": 1, "distances_Å": {"Zr–Cl": 2.401}, "Hirshfeld_charge_e": -0.29, "Hirshfeld_spin": 0.04}, {"part": "NCMe", "count": 1, "distances_Å": {"Zr–N": 2.326}, "Hirshfeld_charge_e": -0.24, "Hirshfeld_spin": 0.57}], "angles_degrees": {"Cl–Zr–Cl": [89, 95, 113, 114, 133], "Cl–Zr–N": [85, 91, 179]}, "zero_point_energy_eV": 1.395, "atoms_Å": "Zr 0.000 0.000 0.000; Cl 0.304 1.556 1.849; Cl -1.161 1.755 -1.236; Cl -1.786 -1.547 -0.587; Cl 1.868 -0.090 -1.506; C -0.721 -1.830 2.955; C 0.118 -1.481 1.788; N 1.126 -1.667 1.166; H -0.253 -2.617 3.554; H -1.696 -2.165 2.594; H -0.865 -0.934 3.561"}}], "notes_on_the_results": {"doubts": ["ωB97M-V is 0.40 eV from CCSD(T) for e⁻ + ZrCl4(NCMe) → ZrCl4⁻ + MeCN⁺ + e⁻, so the main value is unsure."]}, "run_times": ["ωB97X-D3(BJ) relaxations of a neutral species, with its vibrations, and its single points in four functionals and with spin–orbit coupling, and its ions at that structure, its Hartree–Fock orbitals and its dipole in small fields, in PySCF, 3 runs (5 to 11 atoms): 397 to 1,087 s each on 8 vCPUs (AMD EPYC).", "CCSD(T) in a quadruple-zeta basis, in PySCF, 12 runs (10 to 11 atoms): 347 to 14,249 s each on 32 vCPUs (AMD EPYC, Intel Xeon).", "CCSD(T) in a quadruple-zeta basis, in PySCF, with no result as it ran out of memory, 2 runs: 4,476 to 5,977 s each on 32 vCPUs (Intel Xeon).", "CCSD(T) in a quadruple-zeta basis, in PySCF, 2 runs (11 atoms): 12,343 to 13,390 s each on 60 vCPUs (AMD EPYC, Intel Xeon).", "search over the ions' shapes, conformers and spins, with the learned potential OrbMol-v2, 4 runs (5 to 11 atoms): 18 to 43 s each on 4 vCPUs (AMD EPYC, Intel Xeon).", "ωB97X-D3(BJ) relaxations of a cation, with its vibrations, and its single points in four functionals and with spin–orbit coupling, in PySCF, 3 runs (5 to 11 atoms): 734 to 1,498 s each on 8 vCPUs (AMD EPYC).", "ωB97X-D3(BJ) relaxations of an anion, with its vibrations, and its single points in four functionals and with spin–orbit coupling, in PySCF, 4 runs (5 to 11 atoms): 540 to 3,399 s each on 8 vCPUs (AMD EPYC, Intel Xeon).", "search over shapes, conformers and spins, with the learned potential OrbMol-v2 (10 atoms): 42 s on 4 vCPUs (AMD EPYC).", "ωB97X-D3(BJ) relaxations of a neutral species, with its vibrations, and its single points in four functionals and with spin–orbit coupling, and its ions at that structure, its Hartree–Fock orbitals and its dipole in small fields, in PySCF, 3 runs (1 to 10 atoms): 20 to 1,556 s each on 4 vCPUs (AMD EPYC).", "ωB97X-D3(BJ) relaxations of an anion, with its vibrations, and its single points in four functionals and with spin–orbit coupling, in PySCF, 3 runs (1 to 10 atoms): 13 to 1,213 s each on 4 vCPUs (AMD EPYC).", "CCSD(T) in a quadruple-zeta basis, in PySCF, 5 runs (1 to 6 atoms): 6 to 49 s each on 4 vCPUs (AMD EPYC, Intel Xeon).", "ωB97X-D3(BJ) relaxations of a cation, with its vibrations, and its single points in four functionals and with spin–orbit coupling, in PySCF, 2 runs (1 to 6 atoms): 14 to 126 s each on 4 vCPUs (AMD EPYC).", "CCSD(T) in a quadruple-zeta basis, in PySCF, 6 runs (5 atoms): 195 to 2,502 s each on 16 vCPUs (AMD EPYC, Intel Xeon).", "ωB97X-D3(BJ) relaxations of an anion, in PySCF (6 atoms): 135 s on 4 vCPUs (AMD EPYC)."]}